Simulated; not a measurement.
{"formula": "Na2SrV2O7", "space_group": "R32", "property": "electric field gradients and quadrupole couplings", "method": {"name": "r²SCAN", "program": "dft", "known_error": "In our tests on 74 crystals, 83 quadrupole couplings of various elements lay typically 10% from the measured ones, and within 25% four times in five, though small ones can be far off."}, "notes": ["The gradients are for atoms at rest. Vzz is the tensor's principal value of largest size. A coupling is the size of eQVzz/h, for the isotope's tabulated quadrupole moment Q (Stone, IAEA, INDC(NDS)-0833, 2021). A site's number counts its element's sites in the structure's order.", "The remaining notes are on the crystal's structure and ground state.", "In a chromate or an alkali metal's vanadate, the gap in r²SCAN can be too wide, as four were by 15 to 23% in our tests."], "caution": "Some of these results are doubtful; see the notes after them.", "structure": {"cell": {"a": 5.752, "c": 23.13}, "sites": [["Na", "6c", 0, 0, 0.248], ["Sr", "3a", 0, 0, 0], ["V", "6c", 0, 0, 0.4228], ["O", "3b", 0, 0, 0.5], ["O", "18f", 0.0249, 0.2894, 0.6006]], "relaxed_in": "r²SCAN", "starting_structure": "a calculated one from the Alexandria database"}, "values": {"sites": {"Na": {"Vzz_1e21_V_per_m2": 2.41, "asymmetry": 0.0, "Vzz_axis": "along c", "isotope": "23Na", "quadrupole_coupling_size_MHz": 6.06, "highest_NQR_line_MHz": 3.03}, "Sr": {"Vzz_1e21_V_per_m2": -3.93, "asymmetry": 0.0, "isotope": "87Sr", "quadrupole_coupling_size_MHz": 29.0, "highest_NQR_line_MHz": 4.83}, "V": {"Vzz_1e21_V_per_m2": 2.71, "asymmetry": 0.0, "isotope": "51V", "quadrupole_coupling_size_MHz": 3.41, "highest_NQR_line_MHz": 0.731}, "O1": {"Vzz_1e21_V_per_m2": 4.66, "asymmetry": 0.0, "isotope": "17O", "quadrupole_coupling_size_MHz": 2.89, "highest_NQR_line_MHz": 0.866}, "O2": {"Vzz_1e21_V_per_m2": -1.92, "asymmetry": 0.84, "isotope": "17O", "quadrupole_coupling_size_MHz": 1.19, "highest_NQR_line_MHz": 0.323}}}, "ground_state": {"method": "r²SCAN", "program": "dft", "energy_above_hull_meV_per_atom": 71, "magnetic_order": "none"}, "notes_on_the_results": {"notes": ["Where the asymmetry is near 1, Vzz's sign and axis say little."]}, "run_times": {"this_property": ["r²SCAN single point with electric field gradients (12 atoms, 196 k-points): 23 s on 4 vCPUs (Intel Xeon)."]}}